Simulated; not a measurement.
{"step": "cyclo[C(C)CCHCHCH]* → CCHCHCHCC*", "face": "Rh(211)", "about": "Part of a network of reactions for the thermal atomic layer deposition of Rh on itself. The slab was cut from the crystal at rev-vdW-DF2's lattice (a = 3.811 Å), and is 8.4 Å thick, with its lowest 50% of atoms held. It has (111) terraces three atoms wide, between (100) steps. In rev-vdW-DF2's tests of this slab with Cl, CO and an adatom, a finer k-mesh than the energies' moved an energy of adsorption by up to 0.02 eV (1.3%), a wider cell (where the site was the same) by 0.006 eV (0.4%), and more held layers by 0.03 eV (1.7%), where the percentages are of those energies' mean size. The clean slab has no moment in rev-vdW-DF2, but r²SCAN+rVV10 has a magnetic state that is 2 meV an atom lower, which isn't used.", "method": "Plane-wave PAW DFT in our DFT code. rev-vdW-DF2 made the structures and vibrations, from starts that learned potentials proposed, and r²SCAN+rVV10, optB88-vdW and RPBE are single points on those structures. optB88-vdW is close kin to rev-vdW-DF2, so their agreement shows little, and RPBE has no dispersion, so it binds large fragments too weakly. A star marks what is adsorbed. Each fragment is alone in its cell on a clean face, where a film that grows is crowded and rough. Energies are electronic, with no zero-point energy unless they say so. The slab is Rh72, with its lowest 36 atoms held, in a cell of 1.07 nm² by 25 Å, with a dipole correction. Its k-mesh is 2×2 shifted for structures and 3×3 for energies, which are extrapolated from a Gaussian smearing of 0.2 eV. Each energy had a search for lower electronic states. rev-vdW-DF2's also tested for a magnet, and the other methods have spin only where it found one. Wavenumbers are with the slab held still, so by the reduced mass the stretch of a bond to one of its atoms is too low, by up to about half where that atom is much the lighter. Reactants and products are each at their lowest found, and apart, from runs that aren't among those timed here. Atoms count as bonded within 1.22 times the sum of their covalent radii plus 0.1 Å, and hollows of different stacking aren't told apart.", "search": "The learned potential PET-MAD began 18 scans and 40 guesses with the bonds half made, and refined the lowest, which it also tried at 24 other places. Another learned potential climbed from 32 copies of the lowest tops. DFT tried 2 of the lowest paths, and a lower one may exist. Moves between sites and conformers are taken to be faster than the step. One calculator jumped between all these structures, which is the likely cause of any warning on its trajectory's energy.", "known_errors": ["Against 15 barriers of small molecules on Ru, Rh, Ir and NiAl, derived from measurements (three are those of functionals that match molecular beams, one of them RPBE), the mean absolute error was 0.41 eV (46% of the mean size) in rev-vdW-DF2, 0.50 (55%) in r²SCAN+rVV10, 0.35 (39%) in optB88-vdW and 0.16 (18%) in RPBE. On average rev-vdW-DF2 put the 7 from the gas 0.56 eV (77%) too low, the 5 splittings on the surface 0.29 eV (31%) too low and the 3 recombinations 0.28 eV (22%) too high. In rev-vdW-DF2, 29 differences between them of over 0.2 eV (0.87 on average) were 58% off, and 86% had the right sign. So rev-vdW-DF2 missed our pass mark (0.2 eV and 25%, with differences under 50% off and 85% right in sign). RPBE met it. Trends between faces are barely tested. No measured case had a halogen, a precursor or a large ligand, or was on Mo or a silicide.", "A random 162 steps were searched again on PET-MAD alone, about three times as hard and from another seed. In rev-vdW-DF2 its top was over 0.1 eV lower (about 14% of a typical barrier) in 24, and that much higher in 11. Only 10 of the lower ones were converged saddles that lead to the products, and those were at most 0.5 eV lower.", "As a test of the program alone, VASP made r²SCAN+rVV10 single points on the same structures for 1099 steps of smaller fragments without spin. Its barriers differed from our DFT code's by a mean 0.004 eV (0.6% of their mean size), and by at most 0.03."], "outcome": "The top is a saddle that was converged on DFT's forces, with a negative curvature along its mode. DFT relaxations from its two sides gave the structures before and after it. Those could stop at 0.05 eV/Å, so either may be a shelf and no true minimum.", "top_above_the_reactants_eV": {"rev-vdW-DF2": 0.71, "r²SCAN+rVV10": 0.74, "optB88-vdW": 0.74, "RPBE": 0.72, "range": "0.03 eV, 4% of their mean size (0.03 eV without RPBE)"}, "reaction_energy_eV": {"rev-vdW-DF2": -0.44, "r²SCAN+rVV10": -0.43, "optB88-vdW": -0.44, "RPBE": -0.54, "range": "0.11 eV, 24% of their mean size (0.01 eV without RPBE)", "signs": "agree"}, "rates": {"about": "By transition-state theory, at kT/h over the highest in free energy of the top and the two sides, with no tunnelling, diffusion or count of equivalent paths. Where two fragments meet, a constant is per site, and is to be multiplied by both coverages. The adsorbate's atoms vibrate harmonically on a rigid slab, with imaginary modes and those under 50 cm⁻¹ raised to that, which understates the entropy of what is loosely bound.", "°C": [200, 300, 400], "forward": {"rev-vdW-DF2_zero_point_change_to_the_top_eV": -0.07, "rev-vdW-DF2_prefactor_over_the_top_at_300_°C_per_s": "1.3e+13", "log10_rate_constant_per_s": {"rev-vdW-DF2": [6.2, 7.4, 8.3], "r²SCAN+rVV10": [5.8, 7.2, 8.1], "optB88-vdW": [5.8, 7.2, 8.1], "RPBE": [6.0, 7.3, 8.3], "range": [0.4, 0.2, 0.2], "range_without_RPBE": [0.4, 0.2, 0.2]}}, "backward": {"rev-vdW-DF2_zero_point_change_to_the_top_eV": -0.04, "rev-vdW-DF2_prefactor_over_the_top_at_300_°C_per_s": "1.0e+13", "log10_rate_constant_per_s": {"rev-vdW-DF2": [1.2, 3.3, 4.8], "r²SCAN+rVV10": [1.0, 3.1, 4.6], "optB88-vdW": [0.7, 2.9, 4.5], "RPBE": [0.0, 2.3, 3.9], "range": [1.2, 1.0, 0.9], "range_without_RPBE": [0.5, 0.4, 0.3]}}}, "in_rev-vdW-DF2": {"apart": {"cyclo[C(C)CCHCHCH]*": "C to 3 Rh; C to 1 Rh (×4); C to 2 Rh", "CCHCHCHCC*": "C to 3 Rh (×2); C to 2 Rh; C to 1 Rh (×3)"}, "along_the_path": {"before": {"eV_against_the_top_on_the_structures_mesh": -0.71, "parting_C2–C3_Å": 1.48, "bonded": "C to 3 Rh; C to 1 Rh (×4); C to 2 Rh"}, "top": {"eV_against_the_top_on_the_structures_mesh": 0.0, "parting_C2–C3_Å": 2.0, "bonded": "C to 3 Rh (×2); C to 2 Rh; C to 1 Rh (×3)"}, "after": {"eV_against_the_top_on_the_structures_mesh": -1.11, "parting_C2–C3_Å": 3.25, "bonded": "C to 3 Rh (×2); C to 2 Rh; C to 1 Rh (×3)"}}, "at_the_top": {"bonds_to_the_slab_Å": {"C1–Rh(s)": [1.97, 2.0, 2.13], "C2–Rh(s)": [2.17, 2.31], "C3–Rh(s)": [1.96, 2.12, 2.18], "C4–Rh(s)": [2.22], "C6–Rh(s)": [2.38], "C8–Rh(s)": [2.11]}, "own_bonds_Å": {"C1–C2": 1.39, "C3–C4": 1.46, "C4–H5": 1.09, "C4–C6": 1.43, "C6–H7": 1.09, "C2–C8": 1.43, "C6–C8": 1.45, "C8–H9": 1.09}, "bader_charge_e": -0.76, "bader_charges_e": {"C1": -0.29, "C2": -0.2, "C3": -0.32, "C4": -0.07, "H5": 0.08, "C6": -0.07, "H7": 0.07, "C8": -0.04, "H9": 0.08}, "work_function_eV": {"clean": 5.15, "with_it": 4.57}, "d_band_centre_of_the_bonded_atoms_when_clean_eV": -1.79, "largest_move_of_a_slab_atom_Å": 0.22, "wavenumbers_cm-1": "438i 149 244 253 274 349 365 441 470 488 532 633 741 750 773 856 926 983 1047 1086 1230 1302 1342 1440 3057 3060 3103", "structure_Å": "C1 0.00 0.00 0.14; C2 0.40 -1.18 0.76; C3 2.23 -1.77 0.24; C4 2.32 -2.87 1.19; H5 3.30 -3.17 1.55; C6 1.13 -3.14 1.95; H7 1.12 -3.81 2.81; C8 0.11 -2.13 1.78; H9 -0.60 -1.90 2.58; Rh(s) -1.32 0.51 -1.27; Rh(s) 0.85 -1.25 -1.36; Rh(s) 1.14 1.42 -0.60; Rh(s) -0.78 -3.06 0.10; Rh(s) 2.92 -2.93 -1.40; Rh(s) 3.28 -0.34 -0.60; Rh(s) 1.47 -4.61 0.10"}}, "run_times": ["a search for a fragment's poses with the learned potential PET-MAD (81 atoms): 991 s on 16 vCPUs (Intel Xeon).", "a search for a step's saddles with the learned potential PET-MAD (81 atoms): 449 s on 16 vCPUs (AMD EPYC).", "rev-vdW-DF2 search for a saddle and its ends in our DFT code, with the learned potential PET-MAD choosing the steps (81 atoms): 881 s on 16 vCPUs (Intel Xeon).", "rev-vdW-DF2 relaxation of a slab in our DFT code (72 atoms): 34 s on 16 vCPUs (AMD EPYC).", "rev-vdW-DF2 single point on a slab in our DFT code, with a search for lower electronic states, 3 runs (72 to 81 atoms): 25 to 982 s each on 16 vCPUs (AMD EPYC, Intel Xeon).", "r²SCAN+rVV10 single point on a slab in our DFT code, with a search for lower electronic states, 2 runs (72 to 81 atoms): 122 to 539 s each on 16 vCPUs (AMD EPYC, Intel Xeon).", "optB88-vdW single point on a slab in our DFT code, with a search for lower electronic states, 2 runs (72 to 81 atoms): 38 to 72 s each on 16 vCPUs (AMD EPYC).", "RPBE single point on a slab in our DFT code, with a search for lower electronic states, 2 runs (72 to 81 atoms): 29 to 157 s each on 16 vCPUs (AMD EPYC, Intel Xeon).", "searches for saddles and their ends with a learned potential, and not DFT (81 atoms): 22 s on one shared H100.", "rev-vdW-DF2 force constants of an adsorbate by finite differences in our DFT code, 2 runs (81 atoms): 573 to 769 s each on 16 vCPUs (Intel Xeon)."]}